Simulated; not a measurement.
{"formula": "C8H12Cl6CuN4S2", "space_group": "P-1", "property": "Bader charges", "method": {"name": "r²SCAN+rVV10, with Bader's analysis of the density", "program": "our DFT code", "known_error": "In our tests on over 100 crystals, our DFT code's and VASP's mean charges of an element differed by 0.01 e in the median, and by about 0.3 e at most, in perchlorates, where our DFT code's match a calculation with all the electrons."}, "notes": ["Sites are numbered by element in the order of the structure's list, and are given only where an element's atoms differ by 0.05 e or more.", "A Bader charge is not an oxidation state: in a salt it's usually smaller, and in an alloy it also counts how the atoms share the space.", "Our own script averages the atoms' charges, and gives any maximum of the density on a bond between two like atoms of a non-metal or metalloid to those atoms.", "The remaining notes are on the crystal's structure and ground state.", "r²SCAN binds monovalent Cu in halides too weakly against divalent Cu and the metal, by 0.3 to 0.5 eV for each Cu atom in our tests against measurement. So it makes the real CuCl, CuBr and CuI unstable, and halides with less Cu too stable.", "Without a U, the gap in r²SCAN+rVV10 of a compound with moments on an open d shell can be several times too narrow.", "r²SCAN+rVV10 can choose the wrong magnetic order, or give one to a crystal that really has none."], "caution": "The crystal's structure or ground state is in some doubt; see the notes after the results.", "values": {"mean_charges_e": {"Cu": 0.97, "C": 0.36, "N": -1.32, "H": 0.32, "S": 0.39, "Cl": -0.53}, "charges_of_unlike_sites_e": {"C1": 0.1, "C2": 0.44, "C3": -0.19, "C4": 1.07, "C5": 1.1, "C6": 0.12, "C7": 0.46, "C8": -0.19, "H1": 0.13, "H2": 0.5, "H3": 0.51, "H4": 0.13, "H5": 0.5, "H6": 0.11, "H7": 0.15, "H8": 0.5, "H9": 0.11, "H10": 0.15, "H11": 0.51, "H12": 0.49, "Cl1": -0.65, "Cl2": -0.65, "Cl3": -0.3, "Cl4": -0.64, "Cl5": -0.29, "Cl6": -0.64}, "mean_basin_volumes_Å3": {"Cu": 13.4, "C": 9.1, "N": 15.1, "H": 4.5, "S": 24.1, "Cl": 31.3}}, "structure": {"cell": {"a": 8.144, "b": 10.863, "c": 11.178, "alpha": 64.78, "beta": 78.72, "gamma": 85.35}, "sites": [["Cu", "2i", 0.2097, 0.2777, 0.2981], ["C", "2i", 0.0041, 0.7159, 0.3063], ["C", "2i", 0.1258, 0.6915, 0.3955], ["C", "2i", 0.2202, 0.5795, 0.4451], ["C", "2i", 0.2676, 0.755, 0.5188], ["C", "2i", 0.2993, 0.7675, 0.9263], ["C", "2i", 0.3272, 0.2568, 0.928], ["C", "2i", 0.459, 0.2066, 0.0108], ["C", "2i", 0.4672, 0.0825, 0.1118], ["N", "2i", 0.1529, 0.7891, 0.4391], ["N", "2i", 0.1683, 0.7063, 0.9241], ["N", "2i", 0.3149, 0.8328, 0.5696], ["N", "2i", 0.4064, 0.711, 0.0118], ["H", "2i", 0, 0.3703, 0.7185], ["H", "2i", 0.1346, 0.6114, 0.9965], ["H", "2i", 0.0979, 0.8834, 0.4071], ["H", "2i", 0.1197, 0.2606, 0.6509], ["H", "2i", 0.0954, 0.7542, 0.853], ["H", "2i", 0.2196, 0.1887, 0.9717], ["H", "2i", 0.2285, 0.4913, 0.4232], ["H", "2i", 0.273, 0.9304, 0.5433], ["H", "2i", 0.2887, 0.3607, 0.9108], ["H", "2i", 0.379, 0, 0.1494], ["H", "2i", 0.399, 0.6105, 0.0802], ["H", "2i", 0.4206, 0.8072, 0.6099], ["S", "2i", 0.3431, 0.5931, 0.5492], ["S", "2i", 0.3566, 0.9334, 0.8174], ["Cl", "2i", 0.0394, 0.4458, 0.1936], ["Cl", "2i", 0.0693, 0.1102, 0.2931], ["Cl", "2i", 0.0613, 0.8646, 0.148], ["Cl", "2i", 0.2779, 0.1541, 0.5002], ["Cl", "2i", 0.4047, 0.2628, 0.7611], ["Cl", "2i", 0.4454, 0.4043, 0.2192]], "relaxed_in": "r²SCAN+rVV10", "starting_structure": "a measured one from the Crystallography Open Database"}, "ground_state": {"method": "r²SCAN+rVV10", "program": "our DFT code", "energy_above_hull_meV_per_atom": 183, "magnetic_order": "antiferromagnetic", "kind_of_order_is_decided_in_this_method": false}, "notes_on_the_results": {"notes": ["The remaining notes are on the crystal's structure and ground state.", "The magnetic order is undecided, since the lowest states are too close to rank with confidence."]}, "run_times": {"this_property": ["Our DFT code, r²SCAN+rVV10 single point with Bader charges (66 atoms, 48 k-points, spin-polarised): 7.5 min on 16 vCPUs (Intel Xeon)."]}}